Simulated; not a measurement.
{"formula": "PaHIBr", "space_group": "R3m", "property": "Bader charges", "method": {"name": "r²SCAN+rVV10, with Bader's analysis of the density", "program": "our DFT code", "known_error": "In our tests on over 100 crystals, our DFT code's and VASP's mean charges of an element differed by 0.01 e in the median, and by about 0.3 e at most, in perchlorates, where our DFT code's match a calculation with all the electrons."}, "notes": ["A Bader charge is not an oxidation state: in a salt it's usually smaller, and in an alloy it also counts how the atoms share the space.", "Our own script averages the atoms' charges, and gives any maximum of the density on a bond between two like atoms of a non-metal or metalloid to those atoms.", "Electrons between the atoms, as in an electride, count as an atom's unless the density has a maximum there.", "The values leave out spin–orbit coupling.", "The remaining notes are on the crystal's structure and ground state.", "Few compounds of Pa have been made, so a missing competing phase is likelier than usual.", "A partly filled 5f shell has several states in r²SCAN, and a calculation can end in one that is up to 0.1 eV per atom above the lowest, with another gap and another ranking of the magnetic orders. In our tests, r²SCAN's volumes for metals with moments on uranium, plutonium or americium ran from 6% too small to 15% too large.", "The ground state's moments on protactinium are the spins alone, without the orbital moments that spin–orbit coupling brings. The real moments on protactinium, and their order, may be quite different, and in many such metals they vanish.", "DFT can miss strong correlation in the 5f bands of protactinium, so the real states at the Fermi level may be quite different.", "Without a U, r²SCAN+rVV10 can turn an insulating oxide or halide with moments into a metal.", "r²SCAN+rVV10 can give a metal moments that are too large, or that the real one lacks, and can choose the wrong order."], "caution": "The crystal's structure or ground state is in some doubt; see the notes after the results.", "structure": {"cell": {"a": 3.923, "c": 22.762}, "sites": [["Pa", "3a", 0, 0, 0], ["H", "3a", 0, 0, 0.3344], ["I", "3a", 0, 0, 0.7657], ["Br", "3a", 0, 0, 0.5778]], "relaxed_in": "r²SCAN+rVV10", "starting_structure": "a calculated one from the Alexandria database"}, "values": {"mean_charges_e": {"Pa": 1.87, "H": -0.62, "I": -0.57, "Br": -0.67}, "mean_basin_volumes_Å3": {"Pa": 21.0, "H": 7.0, "I": 39.4, "Br": 33.7}}, "ground_state": {"method": "r²SCAN+rVV10", "program": "our DFT code", "energy_above_hull_meV_per_atom": 5, "magnetic_order": "ferromagnetic", "kind_of_order_is_decided_in_this_method": false}, "notes_on_the_results": {"notes": ["The remaining notes are on the crystal's structure and ground state.", "The magnetic order is undecided, since the lowest states are too close to rank with confidence."]}, "run_times": {"this_property": ["Our DFT code, r²SCAN+rVV10 single point with Bader charges (4 atoms, 2,646 k-points, spin-polarised): 41 s on 16 vCPUs (AMD EPYC)."]}}